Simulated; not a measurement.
{"formula": "HgGa2Se2", "space_group": "R-3m", "property": "orbital make-up of the electronic states", "method": {"name": "r²SCAN+rVV10, with Löwdin's projections of the states", "program": "our DFT code", "known_error": "In our tests on 61 crystals, our DFT code and VASP agreed within 0.05 eV on a centre and 1 point on a share nine times in ten, but another choice of orbitals often changes a share by 10 to 60% of itself, and typically moves a centre by 0.1 eV, or by 0.3 for an early metal's d and 0.7 for a metal's p."}, "notes": ["Our DFT code projects the states on free atoms' orbitals, made orthogonal by Löwdin's method, and our own script averages over energy, so counts and shares are approximate.", "A shell's centre is the mean energy of the middle 80% of its filled states, over all its element's atoms, and its marks are the means around their 10% and 90% points. Its count includes its share of the bonds, so a formally empty shell has one too.", "Energies are from the valence-band top, and states are counted down to −17 eV. A shell may have gaps between its marks, so its centre is a mean and needn't be a level. Weight in a distant band can pull a mark far out, and the centre too.", "The shares of the highest filled and the lowest empty state are means over any states that are degenerate with them. Those within 0.3 eV can differ, since a flatter band nearby can outweigh that state.", "The rest of the states lies in shells that aren't named, such as most elements' outer s, or in no orbital, as between the atoms. At the lowest empty state it is so large that the named shells are a poor description. Most metals' empty p shells aren't projected on, so their neighbours' counts and shares take in part of that weight.", "These states are calculated without spin–orbit coupling, which would split Hg 5d and Se 4p.", "The remaining notes are on the crystal's structure and ground state.", "The gap in r²SCAN+rVV10 is typically 20 to 30% too narrow, by our tests."], "values": {"filled_shells": {"Hg 5d": {"electrons_per_atom": 10.0, "centre_eV": -5.11, "lower_mark_eV": -5.3, "upper_mark_eV": -4.9}, "Ga 4s": {"electrons_per_atom": 1.1, "centre_eV": -6.79, "lower_mark_eV": -12.0, "upper_mark_eV": -2.9}, "Ga 4p": {"electrons_per_atom": 1.8, "centre_eV": null, "lower_mark_eV": null, "upper_mark_eV": -1.5}, "Se 4p": {"electrons_per_atom": 4.4, "centre_eV": -3.28, "lower_mark_eV": -6.5, "upper_mark_eV": -1.4}}, "shares_within_0.3_eV_of_the_valence_band_top_percent": {"Se 4p": 64, "Ga 4p": 16, "Ga 4s": 6, "Hg 5d": 1, "the rest": 14}, "shares_within_0.3_eV_of_the_conduction_band_bottom_percent": {"Ga 4p": 29, "Se 4p": 20, "Ga 4s": 14, "the rest": 37}, "shares_of_the_highest_filled_state_percent": {"Se 4p": 66, "Ga 4p": 14, "Ga 4s": 5, "Hg 5d": 1, "the rest": 14}, "shares_of_the_lowest_empty_state_percent": {"Ga 4p": 33, "Se 4p": 18, "Ga 4s": 8, "the rest": 40}}, "structure": {"cell": {"a": 3.741, "c": 32.622}, "sites": [["Hg", "3a", 0, 0, 0], ["Ga", "6c", 0, 0, 0.4628], ["Se", "6c", 0, 0, 0.2396]], "relaxed_in": "r²SCAN+rVV10", "starting_structure": "a calculated one from the Alexandria database"}, "ground_state": {"method": "r²SCAN+rVV10", "program": "our DFT code", "energy_above_hull_meV_per_atom": 48, "magnetic_order": "none"}, "notes_on_the_results": {"notes": ["Part of Ga 4p lies far down, among the s bands, which pull its lower mark down to −13.5 eV, and can pull its centre too, which comes out at −4.93 eV, so neither is given as a value.", "The remaining notes are on the crystal's structure and ground state.", "The crystal's relaxation began in space group C2/m with 5 atoms in the primitive cell, and ended within 0.03 Å of the higher symmetry of space group R-3m."]}, "run_times": {"this_property": ["Our DFT code, r²SCAN+rVV10 single point with density of states (5 atoms, 192 k-points, 1,445-point k-mesh for the density of states): 20 s on 16 vCPUs (AMD EPYC)."]}}